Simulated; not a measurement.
{"material": "amorphous SiO₂/largely crystalline HfO₂ with an oxide layer of 50% B and 50% V", "family": "dipole layers between amorphous silica and largely crystalline hafnia", "design": {"dopant": "B", "codopant": "V", "share": 50}, "added_cations_1e14_per_cm2": {"B": 3.63, "V": 3.63}, "method": "Learned potentials made this structure. NEP89 quenched the two films, and PET-MAD relaxed them, and then, with every mass set to 25 u, melted the middle of the stack at 5000 K, held it at 3200 K for 4.5 ps, cooled it to 1400 K in 9 ps and then to 100 K, and relaxed it. r²SCAN at 500 eV (PAW, Γ point, dipole correction) then relaxed it for up to 12 steps, towards 0.12 eV/Å. Atoms tagged 0 stayed where the potentials put them, and those tagged 2 moved as one body. The undoped stacks' and crystalline oxides' values were calculated beforehand in the DFT code, with the same PAW files. A threshold shift is the vacuum step of a blank, which is the same stack with a layer of HfO₂, less this stack's.", "check_against_measurements": "This method missed its check: for six elements, differences between mean shifts were 0.32 V off, where 0.25 was allowed and predicting no change gives 0.44. That supports a large change's direction, and not its size. The other quantities are unchecked. No measured shift was compared for B. No measured shift was compared for V.", "limits": "There is no silicon channel, gate metal or fixed charge, and the layer was put at the interface by hand. The potentials have no explicit long-range electrostatics. PET-MAD's energies favour large dipoles more than r²SCAN's do, so it probably exaggerates differences between layers. The slab's free faces can set its gap. The melt's height is fixed by an assumed volume for each oxide, which the added thickness mostly repeats.", "note": "This is one small glass. Its step scatters from glass to glass by 0.6 to 1.2 V, depending on the layer, so only the mean of many is a prediction. A state's shares are as the DFT code divides it among the atoms, and another division would give other shares.", "zero_of_the_shifts": "The blank only adds HfO₂ to HfO₂, which should shift nothing, yet its vacuum step lies 0.26 ± 0.05 V from that of the stack with no layer, for an unknown cause. So the zero of these shifts is unsure by about that much, and those from the blank were mostly more negative than the measured ones. This layer's mean shift is negative from the blank and positive from the stack with no layer, so the calculation doesn't show which way it moves a threshold.", "threshold_shift_of_all_cells_V": {"mean": -0.164, "standard_error": 0.074, "cells": 119, "mean_from_the_stack_with_no_layer": 0.111}, "r2SCAN": {"vacuum_step_hafnia_less_silica_eV": -1.366, "slab_gap_eV": 2.308, "highest_filled_state_shares": {"O": 0.96, "Si": 0.0, "Hf": 0.04, "B": 0.0, "V": 0.0}, "lowest_empty_state_shares": {"O": 0.27, "Si": 0.02, "Hf": 0.01, "B": 0.0, "V": 0.7}, "threshold_shift_V": -0.562, "largest_force_left_eV_per_angstrom": 0.078, "dopants": {"B": {"effective_coordination_number": 2.98, "oxygen_bond_angstrom": 1.372, "share_of_its_oxygens_on_Si": 0.27, "share_of_its_oxygens_on_Hf": 0.55}, "V": {"effective_coordination_number": 3.9, "oxygen_bond_angstrom": 1.717, "share_of_its_oxygens_on_Si": 0.33, "share_of_its_oxygens_on_Hf": 0.47}}, "Si_O_Si_bridges": 41, "oxygens_on_one_Si": 14, "O_O_bonds": 0}, "structure_from_the_learned_potentials": {"cell_angstrom": [10.5, 10.5, 29.0], "elements": "O O O O Si O O Si Si Si O O Si O O O O Si Si O O O O O Si Si O Si O O O O O Si Si Si O Si Si Si Si O O O O O O Si O O O O O O O O O O Si Si Si O O Si O O Si O O O Si O O O O O Hf O O Hf O O O O Hf O O O O O O O Hf O Hf O Hf O O Hf O O Hf Hf Hf Hf O Hf Hf O O Hf O O Hf O O O O O O Hf Hf O Hf O O O O O Hf Hf Hf O O Hf O Hf O O Hf O O O B O O O V O V O B O V O O O O O O V B O O O B O", "tags": "101101000001100010010001011001010111111110001101100101011110111010010001211112222122122111112211122211121112211212122121211121121212222212211222111111111111111111111111", "positions_angstrom": [[2.822, 7.017, 9.746], [8.428, 9.501, 7.238], [1.376, 2.514, 9.292], [4.103, 6.464, 12.122], [6.46, 1.243, 5.761], [6.914, 6.885, 11.8], [7.334, 5.438, 5.478], [0.918, 10.482, 6.275], [5.293, 10.36, 8.006], [8.407, 6.592, 5.936], [3.147, 2.494, 5.844], [8.848, 5.288, 11.165], [6.625, 8.151, 10.847], [2.041, 4.934, 5.814], [6.105, 4.55, 7.728], [6.341, 0.931, 7.354], [5.313, 0.066, 9.606], [0.314, 2.493, 8.088], [7.405, 8.448, 7.933], [1.605, 10.444, 9.893], [0.814, 1.424, 6.998], [8.409, 8.034, 5.106], [5.873, 8.886, 7.544], [4.795, 5.352, 9.827], [0.693, 5.272, 6.682], [6.314, 0.433, 10.839], [5.771, 1.579, 11.832], [3.574, 0.929, 5.889], [9.287, 2.164, 8.481], [5.127, 2.92, 9.804], [3.861, 0.274, 7.365], [2.313, 1.874, 11.575], [2.281, 0.068, 5.377], [0.559, 9.503, 9.054], [10.13, 3.437, 17.703], [10.177, 5.983, 11.808], [4.168, 3.529, 12.378], [1.288, 6.664, 9.45], [9.128, 1.142, 9.758], [7.526, 5.411, 12.074], [2.978, 10.006, 13.975], [7.872, 6.982, 7.428], [10.147, 10.115, 5.327], [5.003, 0.852, 5.091], [6.635, 9.567, 11.646], [0.451, 8.023, 9.626], [0.218, 3.897, 7.347], [5.426, 3.103, 11.414], [6.155, 1.06, 19.434], [9.927, 5.966, 5.911], [1.153, 6.205, 7.91], [5.137, 7.923, 10.262], [7.592, 0.254, 5.101], [3.938, 8.712, 13.687], [3.555, 4.084, 7.855], [7.629, 1.126, 10.228], [9.858, 7.511, 12.253], [6.571, 4.178, 11.71], [1.252, 1.417, 10.482], [6.264, 4.364, 6.096], [4.181, 6.667, 10.496], [9.626, 10.186, 9.3], [0.782, 5.682, 10.646], [4.898, 4.13, 8.768], [10.192, 1.53, 10.949], [6.743, 2.852, 5.646], [3.355, 4.049, 6.229], [10.339, 5.25, 13.301], [0.94, 9.397, 7.479], [4.732, 4.597, 5.541], [8.635, 9.6, 5.628], [7.567, 8.359, 9.545], [4.537, 9.532, 22.094], [8.56, 0.73, 20.239], [0.798, 0.872, 19.683], [2.753, 0.005, 15.516], [2.151, 2.441, 19.709], [7.306, 0.786, 23.853], [2.008, 9.531, 21.887], [0.766, 2.533, 23.476], [7.305, 7.788, 23.865], [6.279, 3.71, 18.657], [7.305, 4.281, 23.859], [4.862, 4.287, 23.902], [4.524, 7.524, 18.267], [4.862, 7.781, 23.904], [4.541, 2.535, 22.088], [5.111, 4.894, 16.958], [0.238, 2.952, 16.323], [10.122, 8.762, 15.769], [3.152, 1.908, 17.934], [8.255, 9.625, 18.145], [6.011, 2.533, 23.482], [9.784, 9.532, 22.096], [2.023, 2.072, 16.129], [5.514, 10.462, 16.696], [7.53, 2.584, 19.733], [4.864, 0.785, 23.904], [7.257, 6.041, 21.904], [6.009, 9.532, 23.485], [0.8, 3.657, 18.825], [2.809, 6.563, 17.968], [8.686, 6.18, 19.332], [0.76, 6.033, 23.478], [4.597, 0.45, 18.357], [1.94, 9.608, 19.811], [8.283, 7.882, 20.267], [3.423, 7.783, 22.373], [6.005, 6.034, 23.485], [8.483, 4.329, 20.247], [0.526, 9.049, 18.518], [8.67, 7.785, 22.387], [1.88, 7.977, 15.073], [7.255, 9.534, 21.9], [1.564, 9.135, 16.672], [4.54, 6.035, 22.085], [10.118, 4.287, 23.906], [4.05, 2.925, 15.153], [2.059, 7.786, 23.851], [3.106, 9.423, 18.091], [9.786, 6.036, 22.092], [1.993, 5.952, 19.667], [7.241, 9.625, 19.79], [3.33, 0.684, 20.209], [3.426, 4.284, 22.37], [9.215, 4.768, 17.545], [3.035, 4.25, 20.203], [2.012, 2.536, 21.887], [5.862, 6.077, 18.836], [2.059, 4.28, 23.844], [9.777, 0.338, 18.256], [3.428, 0.783, 22.37], [8.674, 4.285, 22.385], [10.119, 0.784, 23.905], [9.788, 2.537, 22.092], [0.764, 9.531, 23.477], [0.11, 6.333, 19.459], [8.676, 0.784, 22.382], [2.059, 0.781, 23.841], [5.389, 9.1, 19.22], [0.305, 8.503, 13.722], [2.01, 6.04, 21.892], [10.117, 7.781, 23.909], [7.261, 2.539, 21.898], [9.245, 5.411, 14.128], [3.846, 0.783, 13.388], [5.205, 8.111, 16.534], [9.063, 2.339, 18.316], [3.102, 2.283, 13.047], [7.957, 5.3, 13.652], [3.845, 4.461, 15.818], [1.817, 2.532, 14.078], [5.762, 4.864, 18.197], [8.404, 6.844, 17.405], [8.678, 9.768, 15.36], [9.441, 5.834, 15.414], [7.033, 9.121, 15.415], [2.454, 4.153, 16.632], [2.983, 7.751, 20.224], [9.171, 9.851, 13.744], [1.787, 7.175, 12.756], [3.229, 7.083, 13.518], [8.979, 5.876, 16.692], [8.871, 0.679, 16.169], [3.558, 5.753, 14.643], [1.559, 9.941, 13.196], [5.915, 9.242, 16.21], [0.864, 0.538, 16.923]]}, "structure_after_r2SCAN": {"cell_angstrom": [10.5, 10.5, 29.0], "elements": "O O O O Si O O Si Si Si O O Si O O O O Si Si O O O O O Si Si O Si O O O O O Si Si Si O Si Si Si Si O O O O O O Si O O O O O O O O O O Si Si Si O O Si O O Si O O O Si O O O O O Hf O O Hf O O O O Hf O O O O O O O Hf O Hf O Hf O O Hf O O Hf Hf Hf Hf O Hf Hf O O Hf O O Hf O O O O O O Hf Hf O Hf O O O O O Hf Hf Hf O O Hf O Hf O O Hf O O O B O O O V O V O B O V O O O O O O V B O O O B O", "tags": "101101000001100010010001011001010111111110001101100101011110111010010001211112222122122111112211122211121112211212122121211121121212222212211222111111111111111111111111", "positions_angstrom": [[2.73, 6.943, 9.88], [8.428, 9.501, 7.238], [1.382, 2.473, 9.298], [4.108, 6.255, 12.131], [6.46, 1.243, 5.761], [6.887, 6.887, 11.809], [7.334, 5.438, 5.478], [0.918, 10.482, 6.275], [5.293, 10.36, 8.006], [8.407, 6.592, 5.936], [3.147, 2.494, 5.844], [8.694, 5.161, 11.116], [6.566, 8.15, 10.865], [2.041, 4.934, 5.814], [6.105, 4.55, 7.728], [6.341, 0.931, 7.354], [5.312, 0.067, 9.604], [0.314, 2.493, 8.088], [7.405, 8.448, 7.933], [1.576, 10.378, 9.892], [0.814, 1.424, 6.998], [8.409, 8.034, 5.106], [5.873, 8.886, 7.544], [4.82, 5.409, 9.753], [0.693, 5.272, 6.682], [6.31, 0.43, 10.837], [5.734, 1.556, 11.837], [3.574, 0.929, 5.889], [9.287, 2.164, 8.481], [5.036, 2.931, 9.833], [3.861, 0.274, 7.365], [2.31, 1.69, 11.603], [2.281, 0.068, 5.377], [0.523, 9.462, 9.047], [10.194, 3.045, 17.755], [10.075, 5.748, 11.752], [4.045, 3.369, 12.441], [1.22, 6.607, 9.468], [9.116, 1.132, 9.75], [7.41, 5.382, 12.068], [3.032, 9.673, 13.96], [7.872, 6.982, 7.428], [10.147, 10.115, 5.327], [5.003, 0.852, 5.091], [6.629, 9.571, 11.65], [0.39, 7.978, 9.615], [0.218, 3.897, 7.347], [5.315, 3.064, 11.447], [6.212, 0.643, 19.46], [9.927, 5.966, 5.911], [1.153, 6.205, 7.91], [5.04, 7.941, 10.364], [7.592, 0.254, 5.101], [3.966, 8.358, 13.727], [3.555, 4.084, 7.855], [7.618, 1.136, 10.232], [9.86, 7.269, 12.254], [6.378, 4.2, 11.763], [1.243, 1.357, 10.471], [6.264, 4.364, 6.096], [4.144, 6.624, 10.535], [9.6, 10.167, 9.297], [0.644, 5.532, 10.546], [4.898, 4.13, 8.768], [10.187, 1.506, 10.939], [6.743, 2.852, 5.646], [3.355, 4.049, 6.229], [10.219, 4.94, 13.208], [0.94, 9.397, 7.479], [4.732, 4.597, 5.541], [8.635, 9.6, 5.628], [7.497, 8.338, 9.548], [4.554, 9.115, 22.12], [8.61, 0.308, 20.265], [0.859, 0.476, 19.694], [2.81, -0.373, 15.516], [2.208, 2.034, 19.739], [7.323, 0.369, 23.879], [2.025, 9.113, 21.913], [0.783, 2.115, 23.502], [7.322, 7.371, 23.891], [6.331, 3.279, 18.678], [7.322, 3.864, 23.886], [4.879, 3.869, 23.928], [4.554, 7.097, 18.336], [4.879, 7.363, 23.93], [4.558, 2.117, 22.114], [5.172, 4.458, 16.973], [0.324, 2.535, 16.4], [10.173, 8.361, 15.803], [3.208, 1.504, 17.952], [8.307, 9.206, 18.172], [6.028, 2.116, 23.508], [9.801, 9.115, 22.122], [2.089, 1.651, 16.165], [5.544, 10.034, 16.73], [7.584, 2.171, 19.76], [4.88, 0.368, 23.93], [7.274, 5.624, 21.93], [6.026, 9.115, 23.511], [0.868, 3.297, 18.872], [2.832, 6.15, 18.008], [8.688, 5.763, 19.338], [0.777, 5.616, 23.504], [4.655, 0.038, 18.393], [1.985, 9.2, 19.838], [8.308, 7.462, 20.287], [3.439, 7.366, 22.399], [6.022, 5.616, 23.511], [8.519, 3.915, 20.271], [0.575, 8.651, 18.541], [8.686, 7.367, 22.413], [1.94, 7.582, 15.098], [7.272, 9.117, 21.926], [1.639, 8.732, 16.701], [4.556, 5.618, 22.111], [10.135, 3.869, 23.933], [4.115, 2.539, 15.107], [2.076, 7.369, 23.877], [3.15, 9.022, 18.124], [9.802, 5.619, 22.118], [1.993, 5.52, 19.69], [7.291, 9.211, 19.816], [3.374, 0.274, 20.234], [3.442, 3.867, 22.396], [9.259, 4.351, 17.569], [3.079, 3.84, 20.234], [2.029, 2.118, 21.913], [5.915, 5.643, 18.864], [2.076, 3.863, 23.87], [9.827, -0.074, 18.277], [3.444, 0.366, 22.397], [8.69, 3.868, 22.411], [10.136, 0.367, 23.931], [9.805, 2.119, 22.119], [0.781, 9.113, 23.503], [0.114, 5.932, 19.483], [8.693, 0.367, 22.408], [2.076, 0.364, 23.867], [5.432, 8.69, 19.252], [0.354, 8.145, 13.75], [2.026, 5.622, 21.918], [10.133, 7.364, 23.935], [7.278, 2.122, 21.924], [9.163, 5.131, 14.08], [3.863, 0.442, 13.321], [5.242, 7.682, 16.607], [9.144, 1.939, 18.373], [3.132, 1.985, 13.085], [7.868, 5.226, 13.631], [3.916, 4.062, 15.814], [1.84, 2.128, 14.121], [5.814, 4.433, 18.214], [8.399, 6.407, 17.395], [8.715, 9.353, 15.416], [9.417, 5.347, 15.408], [7.074, 8.69, 15.473], [2.528, 3.752, 16.622], [3.023, 7.329, 20.243], [9.198, 9.475, 13.806], [1.761, 6.717, 12.844], [3.226, 6.727, 13.586], [8.982, 5.433, 16.692], [8.933, 0.267, 16.22], [3.646, 5.377, 14.653], [1.6, 9.571, 13.212], [5.951, 8.81, 16.26], [0.928, 0.123, 16.95]]}, "run_times": ["melt and quench of 2 cells with the learned potential PET-MAD, 64 runs (168 atoms): 3,073 to 8,856 s each on 4 vCPUs (AMD EPYC, Intel Xeon).", "r²SCAN relaxation, 128 runs (168 atoms): 133 to 904 s each on 16 vCPUs (AMD EPYC, Intel Xeon).", "HSE06 single point, 4 runs (168 atoms): 426 to 1,150 s each on 16 vCPUs (AMD EPYC, Intel Xeon)."]}